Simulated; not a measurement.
{"formula": "Cs2Li2ZnF6", "space_group": "R-3m", "property": "Bader charges", "method": {"name": "r²SCAN, with Bader's analysis of the density", "program": "our DFT code", "known_error": "In our tests on over 100 crystals, our DFT code's and VASP's mean charges of an element differed by 0.01 e in the median, and by about 0.3 e at most, in perchlorates, where our DFT code's match a calculation with all the electrons."}, "notes": ["A Bader charge is not an oxidation state: in a salt it's usually smaller, and in an alloy it also counts how the atoms share the space.", "Our own script averages the atoms' charges, and gives any maximum of the density on a bond between two like atoms of a non-metal or metalloid to those atoms.", "The remaining notes are on the crystal's structure and ground state.", "The gap of a halide in r²SCAN is typically 25 to 35% too narrow, by our tests."], "structure": {"cell": {"a": 5.973, "c": 17.138}, "sites": [["Cs", "6c", 0, 0, 0.2232], ["Li", "6c", 0, 0, 0.4059], ["Zn", "3a", 0, 0, 0], ["F", "18h", 0.1616, 0.8384, 0.0698]], "relaxed_in": "r²SCAN", "starting_structure": "a calculated one from the Alexandria database"}, "values": {"mean_charges_e": {"Cs": 0.91, "Li": 0.9, "Zn": 1.51, "F": -0.86}, "mean_basin_volumes_Å3": {"Cs": 31.8, "Li": 3.3, "Zn": 8.7, "F": 16.2}}, "ground_state": {"method": "r²SCAN", "program": "our DFT code", "energy_above_hull_meV_per_atom": 64, "magnetic_order": "none"}, "notes_on_the_results": {"notes": ["The remaining notes are on the crystal's structure and ground state.", "The crystal's relaxation began in space group C2/m with 11 atoms in the primitive cell, and ended within 0.03 Å of the higher symmetry of space group R-3m."]}, "run_times": {"this_property": ["Our DFT code, r²SCAN single point with Bader charges (11 atoms, 240 k-points): 25 s on 4 vCPUs (Intel Xeon)."]}}